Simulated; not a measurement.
{"formula": "Ca2Al2O5", "space_group": "Ima2", "property": "point defect", "of": {"defect": "Ca on Al's site", "site": ["Al", "4a", 0, 0, 0.4936]}, "method": {"name": "r²SCAN supercell at one k-point, searched from several starting structures in PBEsol, relaxed in VASP, given its energies by single points in our DFT code, corrected for its size, and set against HSE06's band edges, with VASP's changes of energy in a larger supercell of 216 atoms", "program": "VASP 6.6.1 for the supercells' structures, with our DFT code for their energies, our DFT code for the band edges and the permittivity, and pydefect 0.10.1 for the correction", "known_error": "This sort of defect wasn't checked systematically, but donors' levels deeper than 0.1 eV were 0.4 eV from measured ones on average, and anion vacancies' 0.6 eV, and localised holes were up to 0.8 eV too deep; formation energies were 0.5 eV off for Schottky and Frenkel pairs, nearly all in halides, and a like calculation of neutral oxygen vacancies was 0.8 eV off; those tests had no larger supercell. All those tests but the oxygen vacancies' had VASP's energies for the supercells, and not our DFT code's. The cells weren't relaxed again in our DFT code, which would usually change the energies only slightly. A capture's relaxation and emission peak are more sensitive to that."}, "notes": ["Only the nearest neighbours are listed, so longer bonds may be left out. An element's sites are numbered in the order in which the structure lists them. HSE06 often makes so wide a gap too narrow, by a few tenths of an eV or, in the widest, by over 2 eV, so levels may lie further from one edge or both than is given, and one just inside the true gap may be missed. The edges' error also passes into the formation energies of charged states, and of those with a shallow or localised carrier.", "The remaining notes are on the crystal's structure and ground state.", "The measured crystal that matches it was made under high pressure, and may be only metastable at normal pressure.", "The gap in r²SCAN is typically 20 to 30% too narrow, by our tests."], "caution": "Some of these results are doubtful; see the notes after them.", "structure": {"cell": {"a": 14.374, "b": 5.404, "c": 5.228}, "sites": [["Ca", "8c", 0.1074, 0.0245, 0], ["Al", "4a", 0, 0, 0.4936], ["Al", "4b", 0.25, 0.5744, 0.0427], ["O", "4b", 0.25, 0.6365, 0.3791], ["O", "8c", 0.0104, 0.7477, 0.2447], ["O", "8c", 0.1412, 0.0562, 0.4792]], "relaxed_in": "r²SCAN", "starting_structure": "a measured one from the Crystallography Open Database"}, "values": {"host_band_gap_eV": 5.3, "stable_charges": [0, -1], "further_charges_may_be_stable": true, "transition_levels": [{"charges": "0/-1", "above_valence_band_eV": 1.15, "below_conduction_band_eV": 4.15, "kind": "hole localised at the defect"}], "formation_energy_with_fermi_level_at_valence_band_top_eV": {"0": 2.41, "-1": 3.56}, "formation_energy_with_fermi_level_in_mid_gap_eV": 0.91, "growth_for_these_energies": {"favours_the_defect": "most", "chemical_potentials_from_elements_at_0_K_eV": {"Ca": -5.34, "Al": -6.8}, "in_equilibrium_with": ["O₂ gas at 1000 K and 1 bar", "solid CaO from the Materials Project"]}, "opposite_growth": {"chemical_potentials_from_elements_at_0_K_eV": {"Ca": -0.93, "Al": -0.09}, "in_equilibrium_with": ["solid Ca₅Al₆O₁₄ from the Materials Project", "solid Ca₆Al₇O₁₆ from the Materials Project"], "adds_to_formation_energy_eV": 2.29}, "unpaired_electrons": {"0": 1, "-1": 0}, "capture_of_a_carrier": {"charge_before": 0, "captures": "electron", "zero_phonon_line_eV": 4.15, "relaxation_energy_eV": 1.54, "mean_phonon_energy_meV": 66, "huang_rhys_factor": 23.3, "classical_barrier_to_nonradiative_capture_eV": 1.11, "emission_peak_if_radiative_eV": 2.61, "emission_width_at_300_K_eV": 0.81}}, "ground_state": {"method": "r²SCAN", "program": "our DFT code", "energy_above_hull_meV_per_atom": 0, "magnetic_order": "none"}, "notes_on_the_results": {"notes": ["Charges from +1 to −1 were calculated, in a supercell of 90 atoms whose images lie 11.0 Å apart. There, at one mean-value k-point, away from Γ, VASP relaxed 36 defect structures with PBEsol, and then, with r²SCAN, the best at each charge that the defect held. A relaxation stops, often at its first step in the second functional, once it is predicted to gain under 4 meV more in the first or 8 meV in the second, and that gain is counted. One that runs out of steps may have up to 50 meV left. The size correction (after Kumagai and Oba) uses a static permittivity of 9.8 to 14.3 by axis. Each of two sites of Al had its own search through the charges. The numbers here are for the site Al1, on which the defect costs least in r²SCAN, to within 0.05 eV, at a charge of 0.", "Aligned by the mean electrostatic potential, HSE06's valence-band top lies 0.80 eV below r²SCAN's, and its conduction-band bottom 0.18 eV above r²SCAN's, whose gap is 4.33 eV with the supercell's settings. Unless it is said below, a deep level stays put while those edges move, so its depth changes by that edge's shift.", "The formation energies and levels are from single points in our DFT code with r²SCAN, at the same k-point, on the structures that VASP relaxed: the perfect cell's and the defect's at charges of +1, 0 and −1, and also as the trapped hole distorts it. The elements' energies are our DFT code's too, as the chemical potentials are. The structures, the spins, the orbitals that decide which states count, the changes in the larger supercell and the relaxation that follows a capture are VASP's. So are r²SCAN's own gap and band edges above, and the energy by which the perfect crystal traps a carrier, which therefore compares only roughly with the energies here. Any other structure's energy is VASP's, plus the two codes' difference at the nearest of those charges.", "With r²SCAN, VASP also relaxed the states that are stable or nearly so in a larger supercell, of 216 atoms whose images lie 14.4 Å apart, and corrected them likewise. That changed their energies by −0.01 eV at 0 with the hole trapped and −0.05 eV at −1. The results include those changes, while the structures, the relaxation that follows a capture and any other state's energy are the first cell's. Counting from the valence-band top, the first cell alone gave (0/−1) at 1.20 eV.", "At the level (0/−1) the hole is localised on a pair of O that were 2.55 Å apart. Its energy is taken from the orbital that it empties, in the distorted cell with that orbital filled, since r²SCAN would spread it out, and moves with the valence-band top from r²SCAN to HSE06. It isn't known whether the defect can turn positive, since no starting structure put a second hole into the first one's distortion.", "At a charge of −1, it has 6 O at 2.11 to 2.34 Å, where Al had 6 O at 1.88 to 2.05 Å. At a charge of 0 the defect has the localised hole. It is shared by two O, which close from 2.55 to 2.24 Å and hold 45% and 38% of its orbital.", "At a charge of 0 the defect can capture an electron from the conduction-band bottom, which frees 4.15 eV. The atoms then move, by 2.5 amu^½ Å in mass-weighted distance, and give 1.54 eV to phonons, so the emission peaks at 2.61 eV. Of that relaxation, 0.42 eV is the correction for the cell's size, mostly for the ions' polarisation beyond it. The motion and its forces are only those within the cell. By the forces that set off that motion, the phonons' mean energy is 66 meV, and so the Huang–Rhys factor is 23. That makes the band 0.75 eV wide at half its height in the cold, and 0.81 eV at 300 K. The two states' parabolas cross 1.1 eV up, which is the classical barrier to capture without light. Any error in HSE06's gap passes into these energies. Stiff modes rule the phonons' mean energy, so the Huang–Rhys factor is a lower bound. The electron is taken from its band's edge, though by this method it first traps itself in this crystal, by perhaps 0.49 eV, which would lower the zero-phonon line by as much. In our tests in GaN, this method's emission peaks were 0.15 to 0.9 eV too low.", "The levels on the other site are only for information, and are from r²SCAN's energies in the first supercell, counted from HSE06's valence-band top. On Al2 it costs 0.17 eV more in mid-gap, and has (0/−1) at 1.31 eV.", "By this method a hole also traps itself in the perfect crystal, by 0.44 eV, so no more than the rest of its depth binds it to the defect.", "With the Fermi level at the valence-band top, the formation energy is 3.57 eV at a charge of +1. By these runs that charge is never stable, and in a larger cell the defect may not keep it.", "O₂ is taken as no richer than at 1000 K and 1 bar, and all else is at 0 K. With the Fermi level less than 1.74 eV below the conduction-band bottom its energy is below zero, so it would form until it had pushed the Fermi level back. The supercell's shape and volume were held, and the strain around this Ca reaches its images, so the formation energies may be too high or too low."]}, "run_times": {"this_property": ["Our DFT code, r²SCAN single point, 6 runs: from 12 s (18 atoms, 72 k-points) to 61 s (90 atoms, 1 k-point, spin-polarised) on 4 vCPUs, summing to 3.3 min.", "Our DFT code, HSE06 single point with band energies (18 atoms, 32 k-points, bands at 2 k-points): 44 s on 16 vCPUs (AMD EPYC).", "Our DFT code, r²SCAN single point with band energies, 2 runs (18 atoms, 128 k-points): 16 s (bands at 4 k-points) and 24 s (bands at 15 k-points) on 4 vCPUs.", "Our DFT code, r²SCAN DFPT Γ-point phonons, permittivity and Born charges with their ground state (18 atoms, 72 k-points, further k-points of its own for the field's response): 36 s on 16 vCPUs (AMD EPYC).", "pydefect, finite-size charge corrections, 47 runs: 2 to 5 s each on 4 vCPUs (AMD EPYC), summing to 2.0 min.", "Its runs, timed or not, include those on the perfect crystal, and any on an element, but not those behind its hull of competing phases."]}}